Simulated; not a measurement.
{"formula": "Nd2Bi", "space_group": "I4/mmm", "property": "Bader charges", "method": {"name": "r²SCAN+rVV10, with Bader's analysis of the density", "program": "our DFT code", "known_error": "In our tests on ten compounds of lanthanides with 4f in the core, our DFT code's charge on the lanthanide was 0.03 to 0.08 e higher than VASP's, and no other element's differed by more."}, "notes": ["Sites are numbered by element in the order of the structure's list, and are given only where an element's atoms differ by 0.05 e or more.", "A Bader charge is not an oxidation state: in a salt it's usually smaller, and in an alloy it also counts how the atoms share the space.", "Our own script averages the atoms' charges, and gives any maximum of the density on a bond between two like atoms of a non-metal or metalloid to those atoms.", "Electrons between the atoms, as in an electride, count as an atom's unless the density has a maximum there.", "The values leave out spin–orbit coupling.", "The remaining notes are on the crystal's structure and ground state.", "Nd is calculated as trivalent, with its 4f electrons held in the core, so their moment and levels are left out. Its PAW file is pslibrary's, regenerated with an added f projector that was set by agreement with VASP.", "The ground state's values with spin–orbit coupling are our DFT code's without it, plus the changes that VASP finds in r²SCAN, since our DFT code can't add it with our PAW files that hold 4f electrons in the core."], "caution": "The crystal's structure or ground state is in some doubt; see the notes after the results.", "structure": {"cell": {"a": 4.59, "c": 18.043}, "sites": [["Nd", "4c", 0, 0.5, 0], ["Nd", "4e", 0, 0, 0.1797], ["Bi", "4e", 0, 0, 0.3616]], "relaxed_in": "r²SCAN+rVV10", "starting_structure": "a calculated one from the Materials Project"}, "values": {"mean_charges_e": {"Nd": 0.91, "Bi": -1.81}, "charges_of_unlike_sites_e": {"Nd1": 0.55, "Nd2": 1.26}, "mean_basin_volumes_Å3": {"Nd": 26.2, "Bi": 42.6}}, "ground_state": {"method": "r²SCAN+rVV10", "program": "our DFT code", "energy_above_hull_meV_per_atom": 0, "magnetic_order_without_4f_moments": "ferromagnetic"}, "notes_on_the_results": {"notes": ["The remaining notes are on the crystal's structure and ground state.", "DFT often gives a metal weak moments, outside its 4f shells, that the real one lacks, so this one's may not be real."]}, "run_times": {"this_property": ["Our DFT code, r²SCAN+rVV10 single point with Bader charges (6 atoms, 512 k-points, spin-polarised): 91 s on 4 vCPUs (AMD EPYC)."]}}